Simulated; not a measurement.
{"formula": "V12MoRu3", "space_group": "P4/mmm", "property": "electric field gradients and quadrupole couplings", "method": {"name": "r²SCAN", "program": "dft", "known_error": "In our tests on 74 crystals, 83 quadrupole couplings of various elements lay typically 10% from the measured ones, and within 25% four times in five, though small ones can be far off."}, "caution": "Some of these results are doubtful; see the notes after them.", "values": {"sites": null}, "structure": {"cell": {"a": 4.218, "c": 11.957}, "sites": [["V", "1a", 0, 0, 0], ["V", "1b", 0, 0, 0.5], ["V", "2g", 0, 0, 0.2524], ["V", "4i", 0, 0.5, 0.1266], ["V", "4i", 0, 0.5, 0.3758], ["Mo", "1c", 0.5, 0.5, 0], ["Ru", "1d", 0.5, 0.5, 0.5], ["Ru", "2h", 0.5, 0.5, 0.252]], "relaxed_in": "r²SCAN", "starting_structure": "a guess, made by putting other elements into another crystal's structure, and relaxing or resizing it with learned potentials"}, "ground_state": {"method": "r²SCAN", "program": "dft", "energy_above_hull_meV_per_atom": 13, "magnetic_order": "none"}, "notes_on_the_results": {"notes": ["The gradients are for atoms at rest. Vzz is the tensor's principal value of largest size, in 10²¹ V/m², and η its asymmetry. C_Q is the size of eQVzz/h, for ⁵¹V, which has spin 7/2 and Q = −52 mb (Stone, IAEA, INDC(NDS)-0833, 2021). A site's number counts its element's sites in the structure's order. None is given as a value, since a gradient at V didn't settle.", "At V1, Vzz = +0.24 along c and η = 0, so ⁵¹V has C_Q = 0.299 MHz and its highest NQR line at 0.064 MHz.", "At V2, Vzz = −2.11 along c and η = 0, so ⁵¹V has C_Q = 2.65 MHz and its highest NQR line at 0.568 MHz.", "At V3, Vzz = −1.94 along c and η = 0, so ⁵¹V has C_Q = 2.44 MHz and its highest NQR line at 0.523 MHz.", "The gradient at V4 didn't settle, since its Vzz of about −0.34 changes by 0.09 on a coarser mesh of k-points.", "At V5, Vzz = +0.20 at right angles to c and η = 0.42, so ⁵¹V has C_Q = 0.252 MHz and its highest NQR line at 0.053 MHz. A coarser mesh of k-points changes it by 16%.", "By Löwdin's projections, V1's d orbitals hold 3.99 electrons, and dxy + dx²−y² − (dxz + dyz)/2 − dz² is +0.02, with z along the axis of Vzz; V2's d orbitals hold 4.03 electrons, and dxy + dx²−y² − (dxz + dyz)/2 − dz² is −0.01, with z along the axis of Vzz; V3's d orbitals hold 4.04 electrons, and dxy + dx²−y² − (dxz + dyz)/2 − dz² is −0.01, with z along the axis of Vzz. These counts move charge from anions to cations, so they compare only between sites with like neighbours, and to about 0.03 electron. A positive imbalance makes Vzz more positive, but uneven p orbitals, which aren't counted, often outweigh it.", "Vzz at other sites: Mo +3.93, Ru1 +5.71, Ru2 +3.04.", "At another element's site that isn't called unsure, a coarser mesh of k-points may change the gradient by up to a quarter, or by 0.04 × 10²¹ V/m² where it is small."]}, "run_times": {"this_property": ["r²SCAN single point with electric field gradients (16 atoms, 864 k-points): 41 s on 16 vCPUs (Intel Xeon).", "r²SCAN single point with electric field gradients (16 atoms, 432 k-points): 77 s on 4 vCPUs (Intel Xeon).", "r²SCAN single point (16 atoms, 968 k-points): 50 s on 16 vCPUs (Intel Xeon).", "Together these used 29 vCPU-minutes."]}}